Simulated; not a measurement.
{"formula": "Ni2AlSi3", "space_group": "C222_1", "property": "electric field gradients and quadrupole couplings", "method": {"name": "r²SCAN", "program": "our DFT code", "known_error": "In our tests on 74 crystals, 83 quadrupole couplings of various elements lay typically 10% from the measured ones, and within 25% four times in five, though small ones can be far off."}, "notes": ["The gradients are for atoms at rest. Vzz is the tensor's principal value of largest size. A coupling is the size of eQVzz/h, for the isotope's tabulated quadrupole moment Q (Stone, IAEA, INDC(NDS)-0833, 2021). A site's number counts its element's sites in the structure's order."], "caution": "Some of these results are doubtful; see the notes after them.", "structure": {"cell": {"a": 5.465, "b": 10.385, "c": 5.462}, "sites": [["Ni", "4b", 0, 0.1344, 0.25], ["Ni", "4b", 0, 0.3659, 0.25], ["Al", "4a", 0.247, 0, 0], ["Si", "4a", 0.7449, 0, 0], ["Si", "8c", 0.1544, 0.2508, 0.9053]], "relaxed_in": "r²SCAN", "starting_structure": "a calculated one, made by putting other elements into a structure from the Materials Project or the Crystallography Open Database and relaxing it with the learned potential PET-OMat"}, "values": {"sites": {"Ni1": {"Vzz_1e21_V_per_m2": 2.27, "asymmetry": 0.78, "isotope": "61Ni", "quadrupole_coupling_size_MHz": 8.9, "highest_NQR_line_MHz": 4.88}, "Ni2": {"Vzz_1e21_V_per_m2": -2.02, "asymmetry": 0.68, "isotope": "61Ni", "quadrupole_coupling_size_MHz": 7.9, "highest_NQR_line_MHz": 4.25}, "Al": {"Vzz_1e21_V_per_m2": -0.72, "asymmetry": 0.09, "Vzz_axis": "at 65° to its shortest bond (to Ni)", "isotope": "27Al", "quadrupole_coupling_size_MHz": 2.56, "highest_NQR_line_MHz": 0.767}, "Si1": {"Vzz_1e21_V_per_m2": 1.35, "asymmetry": 0.01}, "Si2": {"Vzz_1e21_V_per_m2": 2.06, "asymmetry": 0.28}}}, "ground_state": {"method": "r²SCAN", "program": "our DFT code", "energy_above_hull_meV_per_atom": 59, "magnetic_order": "none"}, "notes_on_the_results": {"notes": ["Among the atoms of Al, Vzz lies along 2 different directions.", "By Löwdin's projections, Al's p orbital along the axis of Vzz holds 0.77 electrons, and the two across it 0.72 each on average. These counts move charge from anions to cations, so they compare only between sites with like neighbours, and to about 0.03 electron. In our tests an imbalance of under 0.2 electron followed the gradient poorly.", "The gradient at Ni1 and Ni2 is less sure than the known error says. In our repeats of gradients over 0.3 × 10²¹ V/m² that passed our other checks, our DFT code's and VASP's sizes differed by over a quarter at 17 of 48 sites of Ni and 12 of 44 of Ir, against 4% of all others.", "At Ni1, Ni2, Si1 and Si2, a coarser mesh of k-points may change the gradient by up to a quarter, or by 0.04 × 10²¹ V/m² where it is small.", "The remaining notes are on the crystal's structure and ground state.", "The crystal lies 59 meV per atom above another structure of this formula, one from our own calculations in space group P-4m2."]}, "run_times": {"this_property": ["Our DFT code, r²SCAN single point with electric field gradients, 2 runs (12 atoms): 11 s (640 k-points) and 16 s (1,152 k-points) on 16 vCPUs (AMD EPYC).", "Our DFT code, r²SCAN single point (12 atoms, 640 k-points): 15 s on 16 vCPUs (AMD EPYC).", "Together these used 11 vCPU-minutes."]}}